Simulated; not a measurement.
{"formula": "TiSn(PO4)2", "space_group": "P2_1/m", "property": "orbital make-up of the electronic states", "method": {"name": "r²SCAN, with Löwdin's projections of the states", "program": "our DFT code", "known_error": "In our tests on 61 crystals, our DFT code and VASP agreed within 0.05 eV on a centre and 1 point on a share nine times in ten, but another choice of orbitals often changes a share by 10 to 60% of itself, and typically moves a centre by 0.1 eV, or by 0.3 for an early metal's d and 0.7 for a metal's p."}, "notes": ["Our DFT code projects the states on free atoms' orbitals, made orthogonal by Löwdin's method, and our own script averages over energy, so counts and shares are approximate.", "A shell's centre is the mean energy of the middle 80% of its filled states, over all its element's atoms, and its marks are the means around their 10% and 90% points. Its count includes its share of the bonds, so a formally empty shell has one too.", "What a shell has below the lowest energy that is counted, as in the 2s bands of N, O and F, is left out, so its count can be short.", "Energies are from the valence-band top, and states are counted down to −12 eV, or −17 for Sn 5s. A shell may have gaps between its marks, so its centre is a mean and needn't be a level. Weight in a distant band can pull a mark far out, and the centre too.", "The shares of the highest filled and the lowest empty state are means over any states that are degenerate with them. Those within 0.3 eV can differ, since a flatter band nearby can outweigh that state.", "The rest of the states lies in shells that aren't named, such as most elements' outer s, or in no orbital, as between the atoms. Most metals' empty p shells aren't projected on, so their neighbours' counts and shares take in part of that weight.", "These states are calculated without spin–orbit coupling, which would split Sn 5p.", "The remaining notes are on the crystal's structure and ground state.", "The gap in r²SCAN is typically 20 to 30% too narrow, by our tests."], "values": {"filled_shells": {"Ti 3d": {"electrons_per_atom": 1.9, "centre_eV": -4.51, "lower_mark_eV": -7.8, "upper_mark_eV": -1.7}, "Sn 5s": {"electrons_per_atom": 1.7, "centre_eV": -3.02, "lower_mark_eV": -8.2, "upper_mark_eV": -0.1}, "Sn 5p": {"electrons_per_atom": 1.0, "centre_eV": -3.49, "lower_mark_eV": -7.3, "upper_mark_eV": -0.2}, "P 3p": {"electrons_per_atom": 1.0, "centre_eV": -6.02, "lower_mark_eV": -7.3, "upper_mark_eV": -3.2}, "O 2p": {"electrons_per_atom": 5.0, "centre_eV": -3.89, "lower_mark_eV": -7.4, "upper_mark_eV": -1.5}}, "shares_within_0.3_eV_of_the_valence_band_top_percent": {"Sn 5s": 41, "O 2p": 36, "Sn 5p": 14, "Ti 3d": 4, "P 3p": 1, "the rest": 3}, "shares_within_0.3_eV_of_the_conduction_band_bottom_percent": {"Ti 3d": 80, "O 2p": 13, "P 3p": 2, "Sn 5p": 1, "the rest": 3}, "shares_of_the_highest_filled_state_percent": {"Sn 5s": 39, "O 2p": 36, "Sn 5p": 14, "Ti 3d": 6, "P 3p": 1, "the rest": 3}, "shares_of_the_lowest_empty_state_percent": {"Ti 3d": 84, "O 2p": 10, "P 3p": 2, "Sn 5p": 1, "the rest": 3}}, "structure": {"cell": {"a": 4.99, "b": 6.25, "c": 10.517, "beta": 100.52}, "sites": [["Ti", "2e", 0.1625, 0.25, 0.2021], ["Sn", "2e", 0.2719, 0.25, 0.6803], ["P", "2e", 0.8072, 0.25, 0.3752], ["P", "2e", 0.8806, 0.25, 0.8991], ["O", "2e", 0.1642, 0.25, 0.8662], ["O", "2e", 0.4986, 0.25, 0.3234], ["O", "2e", 0.867, 0.25, 0.5186], ["O", "2e", 0.9079, 0.25, 0.0488], ["O", "4f", 0.0543, 0.5675, 0.692], ["O", "4f", 0.28, 0.546, 0.1536]], "relaxed_in": "r²SCAN", "starting_structure": "a calculated one from the Alexandria database"}, "ground_state": {"method": "r²SCAN", "program": "our DFT code", "energy_above_hull_meV_per_atom": 73, "magnetic_order": "none"}, "run_times": {"this_property": ["Our DFT code, r²SCAN single point with density of states (24 atoms, 60 k-points, 648-point k-mesh for the density of states): 45 s on 16 vCPUs (AMD EPYC)."]}}